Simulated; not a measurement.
{"formula": "Bi2TeS5", "space_group": "Cmcm", "property": "phonon spectrum", "method": {"name": "harmonic phonons by finite displacements in r²SCAN+rVV10", "program": "Our DFT code for the forces and phonopy 4.13 for the dynamical matrices, with our own scripts for the force constants, their interpolation and the sums", "known_error": "In our tests of r²SCAN, 11 of 136 crystals with a measured structure had an imaginary mode, and in 7 crystals whose lowest mode was at 20i to 73i cm⁻¹, VASP's lay within 9 cm⁻¹ of it. Those tests had phonopy's usual interpolation, and not this one, which hasn't been tested against measurement. It's least sure for the softest sound waves, which it can make too stiff or too soft, above all in layers, chains or molecules."}, "notes": ["The force constants are from frozen waves at 6 distinct wavevectors, on a superlattice that is at least 11 Å across.", "The LO–TO splitting is from Born charges and ε∞ found by perturbation theory in our DFT code with r²SCAN.", "The optical frequencies at Γ are without the shift of the longitudinal modes.", "The zone's boundary is listed only where a wave doubles the cell.", "A negative frequency is an imaginary one.", "Wavevectors q are in the reciprocal axes of the conventional cell. After ≡ comes the shortest equivalent one.", "The vibrations are calculated without spin–orbit coupling, which can shift them with such heavy atoms.", "The remaining notes are on the crystal's structure and ground state.", "The ground state's two gaps alone don't show whether spin–orbit coupling has inverted the bands.", "Without spin–orbit coupling, the gap in r²SCAN+rVV10 of a compound of Pb, Bi or Po can be far wider than the real one, as it is in PbTe and Bi₂Te₃."], "caution": "Some of these results are doubtful; see the notes after them.", "structure": {"cell": {"a": 5.502, "b": 13.951, "c": 12.69}, "sites": [["Bi", "8f", 0, 0.1678, 0.0675], ["Te", "4c", 0, 0.8341, 0.25], ["S", "4c", 0, 0.2904, 0.25], ["S", "8f", 0, 0.0522, 0.6133], ["S", "8f", 0, 0.3144, 0.5579]], "relaxed_in": "r²SCAN+rVV10", "starting_structure": "a calculated one from the Alexandria database"}, "values": {"has_imaginary_modes": true, "most_imaginary_frequency_cm-1": -185, "most_imaginary_at": "q = (1, 0, 0) ≡ (0, 1, 0)", "highest_frequency_cm-1": 378, "optical_frequencies_at_gamma_cm-1": [-183, -182, 29, 30, 34, 45, 46, 46, 54, 57, 60, 68, 69, 69, 73, 76, 76, 85, 88, 90, 95, 100, 105, 109, 115, 120, 126, 148, 159, 162, 183, 200, 212, 236, 236, 236, 244, 258, 261, 266, 279, 332, 362, 364, 366], "highest_longitudinal_frequency_at_gamma_cm-1": 378, "frequencies_at_zone_boundary_cm-1": {"q = (1, 0, 0) ≡ (0, 1, 0)": [-185, -182, -17, 19, 27, 31, 44, 47, 48, 48, 49, 50, 52, 55, 56, 61, 68, 72, 76, 82, 86, 90, 93, 97, 101, 103, 113, 118, 118, 126, 143, 161, 165, 187, 203, 215, 236, 237, 245, 246, 254, 265, 269, 270, 339, 346, 366, 377], "q = (1, 0, 1/2) ≡ (0, 1, 1/2)": [-184, -184, 14, 14, 26, 26, 34, 34, 47, 47, 48, 48, 58, 58, 61, 61, 70, 70, 75, 75, 89, 89, 100, 100, 109, 109, 116, 116, 125, 125, 165, 165, 185, 185, 201, 201, 236, 236, 242, 242, 260, 260, 271, 271, 339, 339, 374, 374], "q = (0, 0, 1/2)": [-183, -183, 18, 18, 20, 20, 37, 37, 44, 44, 46, 46, 55, 55, 64, 64, 71, 71, 81, 81, 90, 90, 98, 98, 111, 111, 118, 118, 128, 128, 160, 160, 191, 191, 199, 199, 236, 236, 241, 241, 259, 259, 278, 278, 364, 364, 366, 366], "q = (1/2, 1/2, 0)": [19, 26, 36, 39, 40, 44, 51, 54, 55, 57, 63, 66, 80, 83, 95, 99, 100, 103, 106, 106, 108, 110, 127, 130, 130, 132, 154, 156, 183, 184, 191, 195, 206, 207, 238, 244, 250, 254, 256, 261, 302, 304, 305, 305, 335, 350, 355, 365], "q = (1/2, 1/2, 1/2)": [21, 21, 39, 39, 43, 43, 53, 53, 58, 58, 66, 66, 73, 73, 83, 83, 101, 101, 108, 108, 116, 116, 132, 132, 133, 133, 179, 179, 182, 182, 192, 192, 195, 195, 240, 240, 254, 254, 258, 258, 303, 303, 305, 305, 341, 341, 362, 362]}, "dispersion_cm-1": {"(ζ, 0, 0)": {"ζ = 0": [-182, -128, 0, 0, 0, 29, 30, 34, 45, 45, 46, 57, 60, 60, 68, 69, 69, 73, 76, 76, 85, 88, 94, 95, 105, 109, 115, 120, 126, 148, 159, 162, 183, 200, 212, 231, 236, 236, 236, 244, 258, 261, 266, 279, 332, 362, 364, 366], "ζ = 1/2*": [16, 29, 37, 38, 39, 43, 53, 55, 57, 59, 63, 65, 79, 85, 93, 101, 102, 103, 104, 106, 108, 112, 125, 128, 131, 134, 155, 156, 182, 186, 192, 194, 206, 206, 238, 244, 252, 253, 254, 261, 301, 304, 305, 307, 334, 349, 355, 364], "ζ = 1": [-185, -182, -17, 19, 27, 31, 44, 47, 48, 48, 49, 50, 52, 55, 56, 61, 68, 72, 76, 82, 86, 90, 93, 97, 101, 103, 113, 118, 118, 126, 143, 161, 165, 187, 203, 215, 236, 237, 245, 246, 254, 265, 269, 270, 339, 346, 366, 377]}, "(0, ζ, 0)": {"ζ = 0": [-183, -182, 0, 0, 0, 29, 30, 34, 45, 45, 46, 54, 57, 61, 68, 69, 69, 73, 76, 85, 86, 88, 90, 95, 100, 105, 109, 115, 120, 129, 148, 159, 162, 188, 200, 212, 236, 236, 244, 252, 258, 261, 266, 282, 332, 362, 364, 378], "ζ = 1/2*": [-185, -182, -10, 14, 28, 31, 31, 36, 44, 46, 48, 55, 55, 58, 61, 68, 68, 73, 79, 83, 87, 89, 92, 97, 101, 104, 112, 118, 119, 127, 146, 160, 163, 188, 201, 214, 236, 236, 245, 248, 257, 262, 269, 276, 334, 355, 366, 377], "ζ = 1": [-185, -182, -17, 19, 27, 31, 44, 47, 48, 48, 49, 50, 52, 55, 56, 61, 68, 72, 76, 82, 86, 90, 93, 97, 101, 103, 113, 118, 118, 126, 143, 161, 165, 187, 203, 215, 236, 237, 245, 246, 254, 265, 269, 270, 339, 346, 366, 377]}, "(0, 0, ζ)": {"ζ = 0": [-183, -182, 0, 0, 0, 29, 31, 34, 45, 45, 46, 54, 57, 60, 68, 69, 69, 73, 76, 85, 88, 90, 95, 100, 105, 105, 115, 120, 126, 133, 148, 162, 183, 184, 206, 212, 236, 236, 236, 244, 258, 261, 277, 279, 362, 364, 366, 366], "ζ = 1/8*": [-183, -182, 5, 5, 11, 29, 30, 34, 44, 46, 46, 54, 57, 59, 67, 68, 69, 73, 77, 85, 88, 90, 95, 100, 106, 107, 115, 120, 126, 133, 149, 162, 183, 185, 205, 211, 236, 236, 237, 243, 258, 261, 277, 279, 363, 364, 366, 366], "ζ = 1/4*": [-183, -183, 9, 11, 21, 27, 28, 35, 43, 46, 46, 54, 56, 56, 65, 67, 69, 72, 79, 84, 89, 90, 96, 99, 108, 109, 116, 119, 126, 133, 153, 162, 184, 187, 203, 208, 236, 236, 238, 243, 258, 261, 278, 279, 363, 364, 366, 366], "ζ = 1/2": [-183, -183, 18, 18, 20, 20, 37, 37, 44, 44, 46, 46, 55, 55, 64, 64, 71, 71, 81, 81, 90, 90, 98, 98, 111, 111, 118, 118, 128, 128, 160, 160, 191, 191, 199, 199, 236, 236, 241, 241, 259, 259, 278, 278, 364, 364, 366, 366]}}, "density_of_states": {"bin_width_cm-1": 20, "percent_of_modes": [1, 8, 10, 11, 8, 9, 6, 3, 4, 5, 2, 3, 9, 3, 3, 2, 2, 3, 4], "percent_imaginary": 3.2}, "mean_frequency_cm-1": null, "zero_point_energy_meV_per_atom": null, "vibrational_entropy_J_per_K_mol_atoms": null, "isochoric_heat_capacity_J_per_K_mol_atoms": null}, "ground_state": {"method": "r²SCAN+rVV10", "program": "our DFT code", "energy_above_hull_meV_per_atom": 122, "magnetic_order": "none"}, "notes_on_the_results": {"notes": ["For the interpolation, each force constant, apart from the dipoles' part, which is summed by Ewald's method, is shared among its pair's periodic images, with weights that fall as the seventh power of their distance, and the shares are then adjusted to meet Born and Huang's conditions of rotational invariance and zero stress. That leaves the modes at the superlattice's own wavevectors as they were calculated.", "There are imaginary modes at 4 of the 6 wavevectors that were calculated. The lowest calculated mode is 185i cm⁻¹ at the zone-boundary point q = (1, 0, 0) ≡ (0, 1, 0). It has 75% of its kinetic energy on S and 25% on Te, and moves the atoms mostly along a. S moves furthest. So the crystal would distort at 0 K, unless zero-point motion prevents it. Heat can make such a structure stable, which harmonic phonons can't show.", "The sums over the modes don't count as values, since they need every mode to be real. With every imaginary mode, which is 3.2% of all, taken as a real one of the same size, the sums over the zone give a mean frequency of 151 cm⁻¹, a zero-point energy of 28.1 meV per atom, and at 298 K an entropy of 40.0 and a heat capacity of 23.5 J/(K·mol of atoms). The lowest gap in the spectrum runs from 308 to 332 cm⁻¹.", "The dispersion's lines are in the reciprocal axes of the conventional cell, and run from Γ up to the wave that doubles the primitive cell. A point with * is interpolated, which is least sure for the lowest branches, and can make a real mode imaginary, or an imaginary one real. At ζ = 0 the longitudinal modes have their shift for that direction."]}, "run_times": {"this_property": ["Our DFT code, r²SCAN+rVV10 single point, 66 runs: from 18 s (16 atoms, 128 k-points) to 2.1 min (32 atoms, 64 k-points) on 16 vCPUs (AMD EPYC), summing to 71 min.", "Our DFT code, r²SCAN DFPT permittivity and Born charges with their ground state (16 atoms, 80 k-points, 270-point k-mesh for the density and further k-points of its own for the field's response): 11 s on one H100 GPU.", "phonopy, phonon spectrum and thermal properties from given force constants (16 atoms): 4 s on 4 vCPUs (AMD EPYC).", "phonopy, phonon spectrum and thermal properties from given force constants (16 atoms): 55 s on 1 vCPU (Intel Xeon).", "phonopy, phonon density of states from given force constants (16 atoms): 13 s on 1 vCPU (Intel Xeon).", "phonopy, phonon dispersion from given force constants (16 atoms): 1 s on 1 vCPU (Intel Xeon).", "Together these used 19 vCPU-hours and 11 s of an H100."]}}